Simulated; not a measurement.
{"formula": "InI", "space_group": "Cmcm", "property": "the electronic and static permittivities, Born charges and optical vibrations at Γ", "method": {"name": "the dielectric response, starting from the crystal as relaxed in LDA", "program": "our DFT code", "run_in": "LDA", "as_run": ["Our DFT code calculated the response to a field and the vibrations at Γ by perturbation theory in LDA, for the relaxed crystal."], "by_quantity": ["birefringence: LDA, of the electrons alone, at long wavelengths; in size", "refractive index: LDA, of the electrons alone, at long wavelengths"], "in_general": "Perturbation theory gives the electronic permittivity and, except in most magnets, the Born charges. Where it can't take the ground state's functional, another stands in. Harmonic vibrations give the ions' part. Against measurements, r²SCAN's electronic permittivity was typically 5% off (HSE06's 2%), at worst 31% high or 66% low, and the top frequency 3%. Across 120 crystals, r²SCAN's static permittivity was typically 4% off below 20, and 21% above. Our DFT code gives the electrons' response and force constants. A repeat uses VASP. Our own scripts take slopes where runs give only forces or Berry phases, impose symmetry and sum rules, find the modes, and apply Gonze and Lee's formulas.", "caveats": ["In our tests r²SCAN's ε∞ was 7% above measurement in GaAs, but 29% in Cu₂O, whose band edge has d states."]}, "notes": ["Our DFT code calculated the response to a field and the vibrations at Γ by perturbation theory in LDA, for the relaxed crystal."], "caution": "Some of these results are doubtful; see the notes after them.", "values": {"electronic_permittivity": 12.28, "static_permittivity": 41.5, "refractive_index": 3.504, "birefringence": 0.421, "lowest_optical_vibration_at_Γ_in_cm⁻¹": 24, "highest_vibration_at_Γ_without_the_longitudinal_shift_in_cm⁻¹": 94, "highest_vibration_at_Γ_with_the_longitudinal_shift_in_cm⁻¹": 109}, "structure": {"cell": {"a": 4.683, "b": 12.263, "c": 4.591}, "sites": [["In", "4c", 0, 0.0964, 0.25], ["I", "4c", 0, 0.3546, 0.25]], "relaxed_in": "LDA", "starting_structure": "a measured one from the Crystallography Open Database"}, "notes_on_the_results": {"notes": ["Electronic permittivity ε∞, with the ions held: 11.12 along a, 11.60 along b and 14.11 along c, with a mean of 12.28. Well below the gap and above the vibrations, the mean gives a refractive index of 3.504, and the birefringence is 0.421. In LDA, whose gaps are usually too narrow, the least direct gap is only 0.83 eV, so the index and the figures that follow from it may be too large. In our tests r²SCAN's ε∞ was 7% above measurement in GaAs, but 29% in Cu₂O, whose band edge has d states.", "Born charges in e, as means over directions: In +2.72, I −2.72.", "Static permittivity, with the ions free and the cell held: 34.9 along a, 36.1 along b and 53.6 along c, with a mean of 41.5. Of the 29.2 that the ions add to the mean, 13.2 comes from the vibration at 49 cm⁻¹ (kinetic energy 53% In and 47% I), 8.17 from that at 61 cm⁻¹ (53% In and 47% I) and 7.91 from that at 62 cm⁻¹ (53% In and 47% I). The polar vibrations' mean frequency, weighted by what each adds and taken over inverse squares, is 55 cm⁻¹.", "Optical vibrations at Γ, without the longitudinal shift, in cm⁻¹: 24, 49, 49*, 61*, 62*, 62, 77, 80, 94. Those marked * are infrared-active. The lowest one's kinetic energy is 92% In, and the highest one's 54% In and 46% I. With the field that a long polar wave brings, the highest frequency in any direction is 109 cm⁻¹."], "on_the_method": {"caveats": ["In LDA, whose gaps are usually too narrow, the least direct gap is only 0.83 eV, so the index and the figures that follow from it may be too large."]}}, "run_times": {"this_calculation": ["Our DFT code, LDA DFPT Γ-point phonons, permittivity and Born charges with their ground state (4 atoms, 200 k-points, 2,880-point k-mesh for the field's response in a reduced basis): 3.4 min on 16 vCPUs (Intel Xeon)."]}}